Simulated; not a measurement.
{"formula": "BaCuTeF", "space_group": "P4/nmm", "property": "a U for most anions' p and metals' d shells, and the gap", "method": {"name": "ACBN0, starting from the crystal as relaxed in r²SCAN", "program": "Octopus 16.4; Quantum ESPRESSO 7.5", "run_in": "PBEsol+U by ACBN0", "as_run": ["Octopus calculated a U, less its J, for each shell below, from its own orbitals and occupations by ACBN0, self-consistently in PBEsol, without spin or spin–orbit coupling and with no atom moved."], "by_quantity": ["band gap: PBEsol with ACBN0's U's"], "in_general": "ACBN0 gives most anions' p shells and most metals' filled or filling d shells a U, from their Hartree–Fock energy, self-consistently in PBEsol without spin–orbit coupling. Its orbitals aren't orthogonalised, which can change gaps by 1 eV. A magnet starts from its ground state's order, and its orbitals' states aren't searched. On 67 crystals, four magnetic, our tests missed measured gaps by 0.5 eV on average, and by up to 2.4. Octopus calculates the U's and the bands, and Quantum ESPRESSO checks the gap with the same U's. Our own scripts read the gaps from them."}, "notes": ["Octopus calculated a U, less its J, for each shell below, from its own orbitals and occupations by ACBN0, self-consistently in PBEsol, without spin or spin–orbit coupling and with no atom moved.", "The band edges were sought on the k-mesh, and at the ground state's own edges and nearest valleys."], "structure": {"origin_choice": 2, "cell": {"a": 4.422, "c": 9.415}, "sites": [["Ba", "2c", 0.25, 0.25, 0.3433], ["Cu", "2a", 0.75, 0.25, 0], ["Te", "2c", 0.25, 0.25, 0.8401], ["F", "2b", 0.75, 0.25, 0.5]], "relaxed_in": "r²SCAN", "starting_structure": "a calculated one from the Materials Project"}, "values": {"band_gap_by_ACBN0_in_eV": 1.74, "mean_U_of_the_most_electronegative_anion's_p_shell_by_ACBN0_in_eV": 6.3}, "notes_on_the_results": {"notes": ["Hubbard U: Cu 3d 10.55, F 2p 6.26 and Te 5p 1.70 eV. No other shell gets one. A state counts towards a U by its share on that shell, so the U is smaller, often by half, where the shell's band mixes with another.", "Band gap: those U's give 1.74 eV (Quantum ESPRESSO, which checks it, gives 1.77 eV). It is direct. In plain PBEsol, on the same structure, the gap is 0.87 eV."]}, "run_times": {"this_calculation": ["Octopus, PBEsol ACBN0 self-consistent DFT+U ground state with a second run without U (8 atoms, 32 k-points, 26×26×56 real-space grid): 6.5 min on 16 vCPUs (AMD EPYC)."]}}